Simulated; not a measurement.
{"material": "Re(0001) on SnO₂(101) (rutile structure)", "family": "metal films on oxides and halides", "design": {"metal": "Re(0001)", "substrate": "SnO2(101)"}, "interface": "Re(0001) on SnO₂(101) (rutile structure)", "metal_structure": "hcp", "model": "A clean film on a clean face, at 0 K. It is strained to a common cell with at least six of its atoms to a layer, and never to a smaller one or a multiple of that, even where the two lattices match, so it usually meets the face at many different sites. The work of adhesion is the work to part them, or twice the metal's surface energy if that is less. The contact angle follows from it by the Young–Dupré equation.", "method": "r²SCAN+rVV10 with PAW at 450 eV, in the DFT code. The learned potential PET-MAD searched for the face's reconstruction and the film's placing, and DFT relaxed the lowest that it found, with the ceramic's lower half held and the film's outer layers rigid. There is no dipole correction. Each material's crystal and surface energy, and an insulator's band edges, were calculated once beforehand, and aren't among this design's timed runs.", "check_against_measurements": {"summary": "The work of adhesion was compared with published wetting, mostly read at second hand (Harding 1970, Ogino 1973, Li 1992, Gladkikh 2015, and others). Nearly all is of liquid drops, whose works were divided by 0.78, the median ratio of the liquids' measured tensions to the calculated surface energies. On 46 pairs, changes were 0.73 J/m² off, against 0.84 for predicting none, but changes of substrate alone were no better than predicting none, and Fe, Co and Ni on silica came out about 1 J/m² too low. So the least change is supported only for a change of metal. A single contact angle, fitted to all pairs, does better, at 0.60. Pairs that reacted in the laboratory were left out, though some are allowed here, such as Ti on MgO. The angle was not scored, and the height and the barrier are unchecked. Three pairs that were found later, on Y₂O₃ and BaTiO₃, were missed by 0.4 to 0.6 J/m², and leave those figures nearly as they are. Only 16 of the listed crystals were compared, so the rest are unchecked, as are films of Sb, Bi and compounds.", "properties": {"work of adhesion": {"bar": "missed, with an error in a change of 0.73 J/m² where at most 0.45 was allowed, and 73% of signs right where 80% were needed", "least_change_taken_as_resolved": "0.8 J/m²"}}, "failed": {"a work of adhesion's change between two substrates": "an error in a change of 0.68 J/m², against a bar of 0.45 and 0.60 for predicting no change"}}, "warnings": ["A barrier below about 1 eV may be no barrier at all, since r²SCAN's Fermi level stops near its own conduction edge, which lies up to 0.8 eV below HSE06's."], "caution": "Some of these results are doubtful; see the notes after them.", "work_of_adhesion_J_per_m2": 2.59, "work_to_part_J_per_m2": 2.59, "work_to_part_before_sides_relax_J_per_m2": 5.5, "work_to_part_by_PET_MAD_J_per_m2": 2.26, "contact_angle_degrees": 101, "metal_surface_energy_J_per_m2": 3.21, "ceramic_surface_energy_mean_of_both_faces_J_per_m2": 1.94, "first_layer_above_highest_ceramic_atom_angstrom": 1.17, "first_layer_to_nearest_ceramic_atom": {"Re–O": {"least_angstrom": 1.94, "mean_angstrom": 2.28}, "Re–Sn": {"least_angstrom": 2.69, "mean_angstrom": 3.19}}, "area_angstrom2": 108.6, "film_principal_strains": [0.0328, -0.0569], "angle_as_laid_between_film_shortest_in_plane_bond_and_face_shortest_repeat_degrees": 15.0, "k_mesh": [3, 2, 1], "electron_barrier_with_HSE06_edges_eV": -0.11, "ceramic_HSE06_gap_on_its_mesh_eV": 2.92, "barrier_range_over_the_middle_atoms_eV": 0.68, "barrier_definition": "The bulk's HSE06 conduction edge, lined up on the electrostatic potential at the slab's middle atoms, less the slab's r²SCAN+rVV10 Fermi level. The range is the span of those atoms' line-ups. That span is between single sites of a thin, relaxed slab, and isn't the mean's error. In 101 test designs the innermost atoms alone moved the mean by at most about 0.25 eV.", "bulk_HSE06_and_r2SCAN_edges_seconds_on_16_CPUs": 33, "structure_relaxed_by_PET_MAD": {"cell_angstrom": [[0.0, -9.492, 0.0], [11.445, -4.746, 0.0], [0.0, 0.0, 29.319]], "elements": ["O", "O", "O", "O", "O", "O", "O", "O", "Sn", "Sn", "Sn", "Sn", "Sn", "Sn", "Sn", "Sn", "O", "O", "O", "O", "O", "O", "O", "O", "O", "O", "O", "O", "O", "O", "O", "O", "Sn", "Sn", "Sn", "Sn", "Sn", "Sn", "Sn", "Sn", "O", "O", "O", "O", "O", "O", "O", "O", "O", "O", "O", "O", "O", "O", "O", "O", "Sn", "Sn", "Sn", "Sn", "Sn", "Sn", "Sn", "Sn", "O", "O", "O", "O", "O", "O", "O", "O", "O", "O", "O", "O", "O", "O", "O", "O", "Sn", "Sn", "Sn", "Sn", "Sn", "Sn", "Sn", "Sn", "O", "O", "O", "O", "O", "O", "O", "O", "Re", "Re", "Re", "Re", "Re", "Re", "Re", "Re", "Re", "Re", "Re", "Re", "Re", "Re", "Re", "Re", "Re", "Re", "Re", "Re", "Re", "Re", "Re", "Re", "Re", "Re", "Re", "Re", "Re", "Re", "Re", "Re", "Re", "Re", "Re", "Re", "Re", "Re", "Re", "Re", "Re", "Re", "Re", "Re", "Re", "Re", "Re", "Re", "Re", "Re", "Re", "Re", "Re", "Re", "Re", "Re", "Re", "Re", "Re", "Re", "Re", "Re", "Re", "Re", "Re", "Re", "Re", "Re"], "positions_angstrom": [[0.983, -6.24, 5.5], [0.983, -1.494, 5.5], [6.706, -6.24, 5.5], [6.706, -10.986, 5.5], [3.845, -5.627, 5.5], [3.845, -10.373, 5.5], [9.567, -5.627, 5.5], [9.567, -10.373, 5.5], [5.083, -6.936, 6.372], [5.083, -2.191, 6.372], [10.806, -6.936, 6.372], [10.806, -11.682, 6.372], [2.222, -9.676, 6.372], [2.222, -4.93, 6.372], [7.944, -9.676, 6.372], [7.944, -4.93, 6.372], [3.373, -8.028, 7.063], [3.373, -3.282, 7.063], [9.096, -8.028, 7.063], [9.096, -12.774, 7.063], [0.512, -8.584, 7.063], [0.512, -3.838, 7.063], [6.234, -8.584, 7.063], [6.234, -3.838, 7.063], [4.89, -6.2, 8.25], [4.89, -10.946, 8.25], [10.613, -6.2, 8.25], [10.613, -10.946, 8.25], [2.029, -5.666, 8.251], [2.029, -0.92, 8.251], [7.751, -5.666, 8.251], [7.751, -10.412, 8.251], [3.218, -7.165, 8.975], [3.218, -2.419, 8.975], [8.941, -7.165, 8.975], [8.941, -11.911, 8.975], [0.357, -9.447, 8.975], [0.357, -4.701, 8.975], [6.079, -9.447, 8.975], [6.079, -4.701, 8.975], [4.428, -8.57, 9.797], [4.428, -3.824, 9.797], [10.15, -8.57, 9.797], [10.15, -13.316, 9.797], [1.566, -8.041, 9.797], [1.566, -3.295, 9.797], [7.289, -8.041, 9.797], [7.289, -3.295, 9.797], [0.256, -5.631, 10.879], [0.266, -0.872, 10.848], [5.978, -5.647, 10.872], [5.955, -10.35, 10.852], [3.119, -6.226, 10.861], [3.103, -1.46, 10.824], [8.814, -6.235, 10.85], [8.848, -10.961, 10.841], [1.457, -7.113, 11.656], [1.46, -2.374, 11.635], [7.121, -7.19, 11.622], [7.133, -11.806, 11.588], [4.272, -9.486, 11.672], [4.309, -4.754, 11.674], [10.012, -9.48, 11.651], [10.023, -4.739, 11.587], [5.519, -8.099, 12.581], [5.579, -3.331, 12.528], [11.195, -7.978, 12.416], [11.238, -12.764, 12.518], [2.672, -8.533, 12.592], [2.677, -3.811, 12.56], [8.35, -8.61, 12.496], [8.387, -3.731, 12.404], [1.322, -6.152, 13.526], [1.287, -1.41, 13.444], [7.106, -6.389, 13.495], [7.164, -10.996, 13.472], [4.166, -5.729, 13.51], [4.07, -10.647, 13.386], [9.76, -5.564, 13.415], [9.905, -10.297, 13.603], [5.384, -7.051, 14.457], [5.511, -2.27, 14.335], [11.015, -6.926, 14.19], [11.103, -11.735, 14.304], [2.572, -9.596, 14.395], [2.506, -4.744, 14.407], [8.192, -9.417, 14.409], [8.01, -4.745, 14.069], [2.443, -7.059, 15.924], [3.598, -2.536, 15.865], [9.391, -7.728, 15.074], [8.873, -13.33, 15.747], [-0.276, -9.884, 15.497], [0.662, -3.646, 15.09], [4.444, -8.796, 15.123], [6.297, -4.3, 15.022], [6.619, -16.651, 17.126], [6.017, -14.148, 17.035], [5.28, -11.586, 17.043], [4.699, -9.132, 17.066], [4.003, -16.079, 17.158], [9.336, -17.208, 17.074], [8.631, -14.766, 17.272], [7.956, -12.144, 17.172], [7.379, -9.68, 17.063], [12.023, -17.806, 17.066], [11.388, -15.323, 17.273], [10.671, -12.861, 16.744], [10.054, -19.786, 17.234], [14.734, -18.388, 17.063], [13.984, -15.804, 17.223], [13.396, -13.356, 17.126], [12.67, -20.286, 17.183], [7.834, -17.712, 19.287], [7.106, -15.199, 19.342], [6.445, -12.693, 19.23], [5.828, -10.181, 19.364], [5.138, -17.164, 19.275], [10.53, -18.26, 19.306], [9.836, -15.771, 19.369], [9.183, -13.222, 19.336], [8.491, -10.717, 19.336], [13.212, -18.807, 19.248], [12.557, -16.324, 19.434], [11.857, -13.783, 19.279], [11.177, -11.327, 19.317], [4.446, -14.626, 19.299], [3.793, -12.124, 19.353], [14.589, -14.334, 19.29], [13.886, -21.333, 19.354], [6.671, -16.68, 21.594], [5.998, -14.168, 21.594], [5.324, -11.655, 21.594], [4.651, -9.143, 21.594], [3.978, -16.122, 21.594], [9.364, -17.239, 21.594], [8.69, -14.726, 21.594], [8.017, -12.214, 21.594], [7.344, -9.701, 21.594], [12.057, -17.797, 21.594], [11.384, -15.284, 21.594], [10.71, -12.772, 21.594], [10.037, -19.751, 21.594], [14.75, -18.355, 21.594], [14.076, -15.843, 21.594], [13.403, -13.33, 21.594], [12.73, -20.31, 21.594], [7.793, -17.704, 23.819], [7.12, -15.191, 23.819], [6.446, -12.679, 23.819], [5.773, -10.166, 23.819], [5.1, -17.146, 23.819], [10.486, -18.262, 23.819], [9.813, -15.75, 23.819], [9.139, -13.237, 23.819], [8.466, -10.725, 23.819], [13.179, -18.821, 23.819], [12.506, -16.308, 23.819], [11.832, -13.796, 23.819], [11.159, -11.283, 23.819], [4.427, -14.633, 23.819], [3.753, -12.12, 23.819], [14.525, -14.354, 23.819], [13.852, -21.333, 23.819]]}, "structure_relaxed_by_DFT": {"cell_angstrom": [[0.0, -9.492, 0.0], [11.445, -4.746, 0.0], [0.0, 0.0, 29.319]], "elements": ["O", "O", "O", "O", "O", "O", "O", "O", "Sn", "Sn", "Sn", "Sn", "Sn", "Sn", "Sn", "Sn", "O", "O", "O", "O", "O", "O", "O", "O", "O", "O", "O", "O", "O", "O", "O", "O", "Sn", "Sn", "Sn", "Sn", "Sn", "Sn", "Sn", "Sn", "O", "O", "O", "O", "O", "O", "O", "O", "O", "O", "O", "O", "O", "O", "O", "O", "Sn", "Sn", "Sn", "Sn", "Sn", "Sn", "Sn", "Sn", "O", "O", "O", "O", "O", "O", "O", "O", "O", "O", "O", "O", "O", "O", "O", "O", "Sn", "Sn", "Sn", "Sn", "Sn", "Sn", "Sn", "Sn", "O", "O", "O", "O", "O", "O", "O", "O", "Re", "Re", "Re", "Re", "Re", "Re", "Re", "Re", "Re", "Re", "Re", "Re", "Re", "Re", "Re", "Re", "Re", "Re", "Re", "Re", "Re", "Re", "Re", "Re", "Re", "Re", "Re", "Re", "Re", "Re", "Re", "Re", "Re", "Re", "Re", "Re", "Re", "Re", "Re", "Re", "Re", "Re", "Re", "Re", "Re", "Re", "Re", "Re", "Re", "Re", "Re", "Re", "Re", "Re", "Re", "Re", "Re", "Re", "Re", "Re", "Re", "Re", "Re", "Re", "Re", "Re", "Re", "Re"], "positions_angstrom": [[0.983, -6.24, 5.5], [0.983, -1.494, 5.5], [6.706, -6.24, 5.5], [6.706, -10.986, 5.5], [3.845, -5.627, 5.5], [3.845, -10.373, 5.5], [9.567, -5.627, 5.5], [9.567, -10.373, 5.5], [5.083, -6.936, 6.372], [5.083, -2.191, 6.372], [10.806, -6.936, 6.372], [10.806, -11.682, 6.372], [2.222, -9.676, 6.372], [2.222, -4.93, 6.372], [7.944, -9.676, 6.372], [7.944, -4.93, 6.372], [3.373, -8.028, 7.063], [3.373, -3.282, 7.063], [9.096, -8.028, 7.063], [9.096, -12.774, 7.063], [0.512, -8.584, 7.063], [0.512, -3.838, 7.063], [6.234, -8.584, 7.063], [6.234, -3.838, 7.063], [4.89, -6.2, 8.25], [4.89, -10.946, 8.25], [10.613, -6.2, 8.25], [10.613, -10.946, 8.25], [2.029, -5.666, 8.251], [2.029, -0.92, 8.251], [7.751, -5.666, 8.251], [7.751, -10.412, 8.251], [3.218, -7.165, 8.975], [3.218, -2.419, 8.975], [8.941, -7.165, 8.975], [8.941, -11.911, 8.975], [0.357, -9.447, 8.975], [0.357, -4.701, 8.975], [6.079, -9.447, 8.975], [6.079, -4.701, 8.975], [4.428, -8.57, 9.797], [4.428, -3.824, 9.797], [10.15, -8.57, 9.797], [10.15, -13.316, 9.797], [1.566, -8.041, 9.797], [1.566, -3.295, 9.797], [7.289, -8.041, 9.797], [7.289, -3.295, 9.797], [0.255, -5.642, 10.858], [0.259, -0.883, 10.828], [5.973, -5.656, 10.848], [5.955, -10.369, 10.827], [3.116, -6.211, 10.84], [3.1, -1.453, 10.806], [8.807, -6.212, 10.821], [8.847, -10.954, 10.824], [1.468, -7.108, 11.658], [1.465, -2.372, 11.636], [7.131, -7.181, 11.615], [7.14, -11.808, 11.596], [4.284, -9.5, 11.675], [4.317, -4.756, 11.681], [10.018, -9.484, 11.652], [10.024, -4.739, 11.593], [5.535, -8.116, 12.555], [5.57, -3.323, 12.504], [11.195, -7.98, 12.403], [11.244, -12.774, 12.499], [2.679, -8.532, 12.566], [2.675, -3.813, 12.546], [8.362, -8.587, 12.477], [8.395, -3.716, 12.433], [1.306, -6.147, 13.508], [1.276, -1.393, 13.413], [7.082, -6.351, 13.453], [7.133, -10.94, 13.437], [4.152, -5.761, 13.49], [4.054, -10.659, 13.384], [9.738, -5.605, 13.387], [9.894, -10.317, 13.57], [5.395, -7.061, 14.434], [5.523, -2.262, 14.346], [11.018, -6.933, 14.182], [11.095, -11.749, 14.291], [2.562, -9.587, 14.389], [2.499, -4.753, 14.409], [8.195, -9.4, 14.405], [8.02, -4.759, 14.093], [2.492, -7.025, 15.949], [3.578, -2.539, 15.909], [9.399, -7.734, 15.068], [8.878, -13.292, 15.747], [-0.289, -9.908, 15.465], [0.684, -3.615, 15.084], [4.416, -8.772, 15.11], [6.304, -4.243, 14.993], [6.614, -16.662, 17.107], [6.044, -14.163, 17.049], [5.288, -11.605, 17.077], [4.713, -9.166, 17.052], [4.053, -16.087, 17.174], [9.356, -17.199, 17.089], [8.667, -14.774, 17.262], [7.937, -12.134, 17.194], [7.391, -9.659, 17.075], [12.014, -17.817, 17.09], [11.416, -15.28, 17.282], [10.704, -12.861, 16.711], [10.086, -19.778, 17.253], [14.72, -18.399, 17.09], [13.964, -15.794, 17.245], [13.43, -13.35, 17.125], [12.721, -20.272, 17.211], [7.851, -17.718, 19.289], [7.153, -15.201, 19.31], [6.478, -12.707, 19.244], [5.852, -10.189, 19.354], [5.161, -17.169, 19.255], [10.539, -18.27, 19.311], [9.875, -15.778, 19.369], [9.198, -13.239, 19.27], [8.529, -10.717, 19.32], [13.239, -18.805, 19.269], [12.552, -16.341, 19.411], [11.888, -13.772, 19.257], [11.202, -11.342, 19.267], [4.484, -14.62, 19.269], [3.794, -12.13, 19.335], [14.621, -14.338, 19.278], [13.927, -21.327, 19.33], [6.675, -16.683, 21.598], [6.002, -14.17, 21.598], [5.328, -11.657, 21.598], [4.655, -9.145, 21.598], [3.982, -16.124, 21.598], [9.368, -17.241, 21.598], [8.694, -14.728, 21.598], [8.021, -12.216, 21.598], [7.348, -9.703, 21.598], [12.061, -17.799, 21.598], [11.387, -15.287, 21.598], [10.714, -12.774, 21.598], [10.041, -19.754, 21.598], [14.754, -18.358, 21.598], [14.08, -15.845, 21.598], [13.407, -13.332, 21.598], [12.734, -20.312, 21.598], [7.797, -17.706, 23.823], [7.124, -15.194, 23.823], [6.45, -12.681, 23.823], [5.777, -10.168, 23.823], [5.104, -17.148, 23.823], [10.49, -18.264, 23.823], [9.816, -15.752, 23.823], [9.143, -13.239, 23.823], [8.47, -10.727, 23.823], [13.183, -18.823, 23.823], [12.51, -16.31, 23.823], [11.836, -13.798, 23.823], [11.163, -11.285, 23.823], [4.43, -14.635, 23.823], [3.757, -12.123, 23.823], [14.529, -14.356, 23.823], [13.856, -21.335, 23.823]]}, "notes_on_the_results": {"known_limit": "The size of a negative barrier is unsure. Such a value says only that this method finds no barrier, with r²SCAN+rVV10's Fermi level above even HSE06's bulk conduction edge. Electrons can then enter the ceramic and bend its bands over 1 to 3 nm, so the value depends on the depth at which it's read, which here is the middle of a thin slab. On TiO₂ and titanates, and less so on NaTaO₃ and WO₃, a negative value may come more from the line-up than from bending, as it depends on which atoms place the edge. Which atoms place the edge correctly wasn't established.", "warnings": ["This interface has reacted: the film has pulled 1 O free of every bond to the ceramic. So these works are not those of an intact interface.", "The ceramic's highest atom, from which the height is taken, is one O that stands 0.83 Å higher than the top of the bare face. It needn't have risen alone.", "Relaxed from where they part, the two sides would give 3.06 J/m². The work to part is less, since a side lies lower when it's relaxed as it was first made."]}, "run_times": ["search of a film's placings with PET-MAD (164 atoms): 188 s on 16 vCPUs (Intel Xeon).", "r²SCAN+rVV10 relaxation of a slab, 6 runs (68 to 164 atoms): 54 to 1,565 s each on 16 vCPUs (AMD EPYC, Intel Xeon).", "r²SCAN+rVV10 levels of a slab (164 atoms): 111 s on 16 vCPUs (AMD EPYC)."]}